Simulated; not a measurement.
{"material": "amorphous SiO₂/largely crystalline HfO₂ with an oxide layer of 75% P and 25% Po", "family": "dipole layers between amorphous silica and largely crystalline hafnia", "design": {"dopant": "P", "codopant": "Po", "share": 25}, "added_cations_1e14_per_cm2": {"P": 5.44, "Po": 1.81}, "method": "Learned potentials made this structure. NEP89 quenched the two films, and PET-MAD relaxed them, and then, with every mass set to 25 u, melted the middle of the stack at 5000 K, held it at 3200 K for 4.5 ps, cooled it to 1400 K in 9 ps and then to 100 K, and relaxed it. r²SCAN at 500 eV (PAW, Γ point, dipole correction) then relaxed it for up to 12 steps, towards 0.12 eV/Å. Atoms tagged 0 stayed where the potentials put them, and those tagged 2 moved as one body. The undoped stacks' and crystalline oxides' values were calculated beforehand in the DFT code, with the same PAW files. A threshold shift is the vacuum step of a blank, which is the same stack with a layer of HfO₂, less this stack's. In trials with P alone, no chain of bonds joined the silica to the hafnia in 3 of 16 cells. The shift of such a cell is that of two separate faces with the oxide between them, and not of a bonded gate stack.", "check_against_measurements": "This method missed its check: for six elements, differences between mean shifts were 0.32 V off, where 0.25 was allowed and predicting no change gives 0.44. That supports a large change's direction, and not its size. The other quantities are unchecked. No measured shift was compared for P. No measured shift was compared for Po.", "limits": "There is no silicon channel, gate metal or fixed charge, and the layer was put at the interface by hand. The potentials have no explicit long-range electrostatics. PET-MAD's energies favour large dipoles more than r²SCAN's do, so it probably exaggerates differences between layers. The slab's free faces can set its gap. The melt's height is fixed by an assumed volume for each oxide, which the added thickness mostly repeats.", "note": "This is one small glass. Its step scatters from glass to glass by 0.6 to 1.2 V, depending on the layer, so only the mean of many is a prediction. A state's shares are as the DFT code divides it among the atoms, and another division would give other shares.", "zero_of_the_shifts": "The blank only adds HfO₂ to HfO₂, which should shift nothing, yet its vacuum step lies 0.26 ± 0.05 V from that of the stack with no layer, for an unknown cause. So the zero of these shifts is unsure by about that much, and those from the blank were mostly more negative than the measured ones.", "threshold_shift_of_all_cells_V": {"mean": -1.216, "standard_error": 0.086, "cells": 121, "mean_from_the_stack_with_no_layer": -0.967}, "r2SCAN": {"vacuum_step_hafnia_less_silica_eV": -0.317, "slab_gap_eV": 2.689, "highest_filled_state_shares": {"O": 0.94, "Si": 0.0, "Hf": 0.06, "P": 0.0, "Po": 0.0}, "lowest_empty_state_shares": {"O": 0.46, "Si": 0.04, "Hf": 0.0, "P": 0.01, "Po": 0.49}, "threshold_shift_V": -1.61, "largest_force_left_eV_per_angstrom": 0.163, "dopants": {"P": {"effective_coordination_number": 3.83, "oxygen_bond_angstrom": 1.534, "share_of_its_oxygens_on_Si": 0.23, "share_of_its_oxygens_on_Hf": 0.45}, "Po": {"effective_coordination_number": 3.59, "oxygen_bond_angstrom": 2.063, "share_of_its_oxygens_on_Si": 0.43, "share_of_its_oxygens_on_Hf": 0.14}}, "Si_O_Si_bridges": 44, "oxygens_on_one_Si": 8, "O_O_bonds": 0}, "structure_from_the_learned_potentials": {"cell_angstrom": [10.5, 10.5, 30.0], "elements": "O O O O Si O O Si Si Si O O Si O O O O Si Si O O O O O Si Si O Si O O O O O Si Si Si O Si Si Si Si O O O O O O Si O O O O O O O O O O Si Si Si O O Si O O Si O O O Si O O O O O Hf O O Hf O O O O Hf O O O O O O O Hf O Hf O Hf O O Hf O O Hf Hf Hf Hf O Hf Hf O O Hf O O Hf O O O O O O Hf Hf O Hf O O O O O Hf Hf Hf O O Hf O Hf O O Hf O O O P O O O O P O P O O O O Po O O O O P O O O P O Po P O O", "tags": "101101000001100010010001011001010111111110001101100101011110111010010001211112222122122111112211122211121112211212122121211121121212222212211222111111111111111111111111111", "positions_angstrom": [[1.152, 5.628, 10.717], [8.428, 9.501, 7.415], [1.271, 2.414, 9.578], [2.099, 9.251, 16.296], [6.46, 1.243, 5.939], [7.441, 6.163, 10.846], [7.334, 5.438, 5.656], [0.918, 10.482, 6.453], [5.293, 10.36, 8.183], [8.407, 6.592, 6.114], [3.147, 2.494, 6.022], [8.096, 2.999, 18.96], [7.021, 7.7, 11.056], [2.041, 4.934, 5.992], [6.105, 4.55, 7.905], [6.341, 0.931, 7.531], [5.21, 0.122, 9.791], [0.314, 2.493, 8.266], [7.405, 8.448, 8.111], [2.278, 8.274, 10.063], [0.814, 1.424, 7.175], [8.409, 8.034, 5.284], [5.873, 8.886, 7.722], [4.7, 5.288, 10.016], [0.693, 5.272, 6.86], [2.466, 7.812, 11.642], [5.575, 1.652, 12.046], [3.574, 0.929, 6.067], [9.287, 2.164, 8.659], [5.249, 2.745, 9.682], [3.861, 0.274, 7.543], [3.311, 6.45, 11.905], [2.281, 0.068, 5.555], [1.014, 9.01, 9.261], [4.013, 9.484, 13.643], [0.623, 5.825, 12.274], [8.03, 9.77, 14.449], [0.337, 6.297, 9.466], [8.723, 2.192, 10.203], [8.67, 5.16, 10.818], [2.668, 1.748, 13.35], [7.872, 6.982, 7.606], [10.147, 10.115, 5.504], [5.003, 0.852, 5.269], [7.571, 8.318, 12.487], [10.384, 7.868, 9.57], [0.218, 3.897, 7.524], [5.857, 1.467, 10.455], [2.025, 1.365, 11.907], [9.927, 5.966, 6.089], [1.153, 6.205, 8.087], [5.516, 5.07, 12.519], [7.592, 0.254, 5.278], [1.101, 7.383, 12.494], [3.555, 4.084, 8.032], [7.448, 1.238, 10.278], [2.411, 6.734, 16.158], [8.178, 3.626, 10.771], [0.918, 1.331, 10.747], [6.264, 4.364, 6.274], [4.783, 6.02, 11.433], [0.782, 10.369, 10.093], [9.478, 5.423, 9.445], [4.898, 4.13, 8.946], [9.909, 1.73, 11.239], [6.743, 2.852, 5.824], [3.355, 4.049, 6.407], [9.534, 5.542, 12.138], [0.94, 9.397, 7.657], [4.732, 4.597, 5.718], [8.635, 9.6, 5.806], [7.467, 8.535, 9.752], [4.436, 9.654, 22.916], [5.76, 7.867, 20.915], [8.32, 7.932, 21.012], [6.067, 4.481, 20.147], [9.622, 4.272, 19.626], [7.205, 0.908, 24.676], [1.907, 9.652, 22.71], [0.665, 2.654, 24.298], [7.204, 7.91, 24.687], [0.288, 8.319, 17.715], [7.204, 4.403, 24.682], [4.761, 4.408, 24.724], [6.243, 4.723, 18.094], [4.761, 7.902, 24.727], [4.44, 2.656, 22.911], [3.031, 7.925, 21.001], [8.337, 1.088, 20.884], [8.333, 4.39, 21.191], [8.531, 6.033, 19.2], [3.623, 3.041, 13.298], [5.91, 2.655, 24.304], [9.683, 9.654, 22.919], [2.273, 5.159, 17.466], [5.433, 2.709, 18.392], [6.86, 2.622, 20.635], [4.763, 0.907, 24.727], [7.156, 6.163, 22.727], [5.908, 9.654, 24.308], [3.015, 6.307, 18.93], [5.744, 1.066, 20.916], [9.291, 0.963, 18.947], [0.659, 6.155, 24.3], [1.915, 2.795, 20.555], [1.593, 9.5, 20.661], [2.49, 0.886, 20.96], [3.322, 7.904, 23.196], [5.904, 6.155, 24.308], [0.565, 4.418, 21.033], [10.367, 10.001, 19.904], [8.569, 7.906, 23.209], [0.711, 5.218, 18.642], [7.154, 9.656, 22.723], [7.018, 6.28, 20.64], [4.438, 6.157, 22.908], [10.017, 4.408, 24.729], [0.172, 2.406, 19.5], [1.958, 7.908, 24.674], [5.861, 6.527, 18.779], [9.685, 6.158, 22.915], [1.774, 6.063, 20.56], [6.65, 9.808, 20.544], [4.359, 4.442, 17.149], [3.324, 4.406, 23.192], [5.435, 7.514, 11.244], [3.456, 0.468, 13.967], [1.911, 2.657, 22.71], [0.489, 7.596, 20.37], [1.958, 4.402, 24.667], [4.428, 7.917, 19.307], [3.326, 0.905, 23.193], [8.572, 4.407, 23.207], [10.018, 0.906, 24.727], [9.687, 2.658, 22.915], [0.663, 9.652, 24.3], [2.844, 3.162, 18.529], [8.575, 0.906, 23.204], [1.958, 0.903, 24.664], [8.038, 9.73, 19.009], [9.268, 8.078, 19.127], [1.908, 6.161, 22.714], [10.016, 7.903, 24.731], [7.16, 2.66, 22.721], [4.113, 2.87, 17.614], [1.383, 2.292, 14.218], [8.574, 1.288, 16.998], [0.534, 0.326, 17.496], [9.769, 3.409, 14.681], [0.75, 3.703, 14.569], [3.254, 9.064, 12.297], [3.15, 8.057, 16.157], [3.857, 1.994, 16.465], [4.262, 8.133, 17.136], [2.323, 9.409, 18.734], [1.392, 4.196, 15.837], [5.66, 3.186, 13.443], [5.205, 9.661, 19.214], [5.658, 9.406, 13.639], [3.631, 8.323, 14.711], [9.224, 6.454, 15.189], [7.07, 8.758, 13.921], [8.204, 7.752, 17.176], [7.188, 5.55, 16.469], [1.106, 4.702, 13.391], [1.234, 9.501, 17.622], [7.156, 2.055, 14.594], [8.909, 1.284, 15.08], [8.061, 6.782, 16.025], [6.912, 7.563, 14.884], [3.09, 4.377, 21.082]]}, "structure_after_r2SCAN": {"cell_angstrom": [10.5, 10.5, 30.0], "elements": "O O O O Si O O Si Si Si O O Si O O O O Si Si O O O O O Si Si O Si O O O O O Si Si Si O Si Si Si Si O O O O O O Si O O O O O O O O O O Si Si Si O O Si O O Si O O O Si O O O O O Hf O O Hf O O O O Hf O O O O O O O Hf O Hf O Hf O O Hf O O Hf Hf Hf Hf O Hf Hf O O Hf O O Hf O O O O O O Hf Hf O Hf O O O O O Hf Hf Hf O O Hf O Hf O O Hf O O O P O O O O P O P O O O O Po O O O O P O O O P O Po P O O", "tags": "101101000001100010010001011001010111111110001101100101011110111010010001211112222122122111112211122211121112211212122121211121121212222212211222111111111111111111111111111", "positions_angstrom": [[1.191, 5.714, 10.667], [8.428, 9.501, 7.415], [1.231, 2.386, 9.599], [1.888, 9.907, 15.817], [6.46, 1.243, 5.939], [7.499, 6.262, 10.916], [7.334, 5.438, 5.656], [0.918, 10.482, 6.453], [5.293, 10.36, 8.183], [8.407, 6.592, 6.114], [3.147, 2.494, 6.022], [7.679, 4.072, 18.533], [7.048, 7.792, 11.043], [2.041, 4.934, 5.992], [6.105, 4.55, 7.905], [6.341, 0.931, 7.531], [5.188, 0.132, 9.792], [0.314, 2.493, 8.266], [7.405, 8.448, 8.111], [2.267, 8.329, 9.942], [0.814, 1.424, 7.175], [8.409, 8.034, 5.284], [5.873, 8.886, 7.722], [4.735, 5.31, 10.017], [0.693, 5.272, 6.86], [2.494, 7.96, 11.533], [5.56, 1.792, 12.032], [3.574, 0.929, 6.067], [9.287, 2.164, 8.659], [5.191, 2.727, 9.628], [3.861, 0.274, 7.543], [3.337, 6.608, 11.857], [2.281, 0.068, 5.555], [0.952, 9.031, 9.242], [3.976, 9.831, 13.356], [0.66, 5.995, 12.195], [7.89, 10.35, 14.117], [0.319, 6.324, 9.44], [8.64, 2.25, 10.171], [8.677, 5.204, 10.82], [2.545, 1.997, 13.159], [7.872, 6.982, 7.606], [10.147, 10.115, 5.504], [5.003, 0.852, 5.269], [7.605, 8.632, 12.337], [10.337, 7.879, 9.538], [0.218, 3.897, 7.524], [5.804, 1.499, 10.465], [1.744, 1.286, 11.968], [9.927, 5.966, 6.089], [1.153, 6.205, 8.087], [5.509, 5.099, 12.539], [7.592, 0.254, 5.278], [1.108, 7.566, 12.36], [3.555, 4.084, 8.032], [7.385, 1.28, 10.227], [2.102, 7.385, 15.88], [8.122, 3.699, 10.714], [0.752, 1.312, 10.734], [6.264, 4.364, 6.274], [4.796, 6.064, 11.432], [0.609, 10.356, 10.08], [9.477, 5.432, 9.433], [4.898, 4.13, 8.946], [9.781, 1.778, 11.235], [6.743, 2.852, 5.824], [3.355, 4.049, 6.407], [9.599, 5.586, 12.1], [0.94, 9.397, 7.657], [4.732, 4.597, 5.718], [8.635, 9.6, 5.806], [7.485, 8.58, 9.719], [4.079, 10.585, 22.526], [5.458, 8.727, 20.582], [7.997, 8.892, 20.614], [5.693, 5.378, 19.863], [9.316, 5.182, 19.274], [6.848, 1.839, 24.286], [1.55, 10.583, 22.32], [0.308, 3.586, 23.908], [6.848, 8.841, 24.298], [0.014, 9.208, 17.289], [6.848, 5.334, 24.292], [4.405, 5.339, 24.335], [6.1, 5.47, 17.832], [4.405, 8.833, 24.337], [4.084, 3.588, 22.521], [2.716, 8.854, 20.592], [8.003, 2.064, 20.444], [7.993, 5.305, 20.802], [8.348, 6.961, 18.899], [3.412, 3.247, 12.704], [5.553, 3.586, 23.915], [9.327, 10.585, 22.529], [2.115, 5.885, 17.241], [5.228, 3.437, 18.153], [6.455, 3.502, 20.278], [4.406, 1.838, 24.337], [6.799, 7.094, 22.337], [5.552, 10.585, 23.918], [2.797, 7.116, 18.638], [5.416, 1.907, 20.586], [8.931, 1.86, 18.61], [0.303, 7.086, 23.911], [1.569, 3.704, 20.19], [1.342, 10.434, 20.218], [2.174, 1.812, 20.573], [2.965, 8.836, 22.806], [5.548, 7.087, 23.918], [0.214, 5.337, 20.703], [10.119, 10.96, 19.41], [8.212, 8.837, 22.819], [0.505, 6.018, 18.319], [6.798, 10.587, 22.333], [6.766, 7.169, 20.272], [4.082, 7.088, 22.518], [9.66, 5.34, 24.339], [-0.168, 3.311, 19.091], [1.601, 8.839, 24.284], [5.7, 7.362, 18.428], [9.328, 7.089, 22.525], [1.448, 6.975, 20.2], [6.327, 10.66, 20.164], [4.218, 5.198, 16.867], [2.968, 5.337, 22.803], [5.477, 7.55, 11.258], [3.496, 0.817, 13.775], [1.555, 3.588, 22.32], [0.207, 8.544, 19.95], [1.602, 5.333, 24.277], [4.206, 8.7, 18.973], [2.97, 1.836, 22.803], [8.216, 5.338, 22.818], [9.661, 1.837, 24.338], [9.331, 3.59, 22.525], [0.307, 10.583, 23.91], [2.665, 3.864, 18.166], [8.218, 1.837, 22.815], [1.601, 1.834, 24.274], [7.737, 10.628, 18.627], [9.005, 8.993, 18.736], [1.552, 7.092, 22.324], [9.659, 8.834, 24.342], [6.804, 3.592, 22.331], [3.969, 3.637, 17.296], [1.418, 2.587, 14.199], [8.246, 2.159, 16.655], [0.32, 1.157, 16.767], [9.858, 3.823, 14.632], [0.853, 4.027, 14.509], [3.226, 9.315, 12.04], [2.891, 8.679, 15.842], [3.86, 2.798, 16.079], [3.961, 8.834, 16.851], [2.018, 10.381, 18.253], [1.484, 4.6, 15.73], [5.384, 3.268, 13.478], [4.905, 10.483, 18.825], [5.598, 9.758, 13.262], [3.541, 8.721, 14.441], [9.147, 7.133, 14.986], [7.022, 9.239, 13.661], [8.023, 8.523, 16.853], [7.132, 6.221, 16.258], [1.242, 4.96, 13.313], [0.986, 10.351, 17.098], [7.396, 2.784, 13.962], [8.912, 1.856, 14.858], [7.954, 7.458, 15.779], [6.793, 8.115, 14.685], [2.737, 5.274, 20.674]]}, "run_times": ["melt and quench of 2 cells with the learned potential PET-MAD, 64 runs (171 atoms): 2,550 to 6,141 s each on 4 vCPUs (AMD EPYC, Intel Xeon).", "r²SCAN relaxation, 126 runs (171 atoms): 370 to 3,231 s each on 16 vCPUs (AMD EPYC, Intel Xeon).", "HSE06 single point, 4 runs (171 atoms): 713 to 1,000 s each on 16 vCPUs (AMD EPYC)."]}